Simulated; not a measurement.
{"title": "Selective deposition: Cu(hfac)₂ [bis(hexafluoroacetylacetonato)copper] on a layer of the inhibitor aniline on bare Ru(0001)", "layer": {"each_molecule_binds_by": "aniline → C₆H₆N* + ½ H₂", "molecules_in_the_full_cell": 3, "molecules_per_nm2": 1.9, "note": "The layer is taken as given here, whether or not it would form and last at a process's temperature."}, "notation": "A star marks what is bound to the surface, and an inhibitor's group is written as its formula in square brackets.", "series": [{"series": "Selective deposition: Cu(hfac)₂ [bis(hexafluoroacetylacetonato)copper] on a layer of aniline on each surface", "what_changes": "the surface"}, {"series": "Selective deposition: each precursor on a layer of aniline on bare Ru(0001)", "what_changes": "the precursor"}, {"series": "Selective deposition: Cu(hfac)₂ [bis(hexafluoroacetylacetonato)copper] on a layer of each inhibitor on bare Ru(0001)", "what_changes": "the inhibitor"}], "method": {"slab": "The slab was cut from the bulk crystal, with 4 atomic layers. The lowest 2 are held at the bulk's places. Its pattern was then repeated in a wider cell. Learned potentials proposed the layer's packing. For this record DFT relaxed all but the 50 held atoms of the slab's 139 (Ru₁₀₀C₁₈H₁₈N₃), in a periodic cell of 13.49 by 13.49 Å at 120° (1.57 nm²) that is 25 Å high. Those atoms and that height are the full layer's.", "dft": "Plane-wave PAW DFT, with a cutoff of 570 eV (around which the plane waves fade out), a 2×2 mesh of k-points shifted from Γ by 0.5 and 0.5 of a step, Gaussian smearing of 0.2 eV and a dipole correction. Each gas is one molecule in a box, at the same cutoff. Structures were converged on r²SCAN+rVV10's own forces, to 0.05 eV/Å, or at worst 0.1, unless a doubt says otherwise, by our optimiser, in which a learned potential only chooses the next point. Each energy is then a single point with a search for lower electronic states, magnetic ones included. The values in optB88-vdW and rev-vdW-DF2 are such single points on r²SCAN+rVV10's structures, and not those methods' own minima or saddles.", "search": "The structures were proposed by the potential PET-MAD (PET-MAD-S 1.6, learned from r²SCAN without spin), with D3(BJ) added. For binding, the whole precursor was dropped on the layer from up to 32 starts, and the lowest were briefly annealed with the layer. A reaction's own start counts as bound too, unless the potential's way in to it has a hump that would hinder it. A lower start behind such a hump is noted, or listed as a reaction if it binds by over 1.8 eV. Each search's energies count from the lowest, in DFT, of a few forms of the layer alone, among them any lower one that it had itself made. These reactions were searched, unless a note says otherwise: the sort that is fastest on the clean face and up to two others, at the roomiest places that the layer leaves, and the likeliest of a few sorts of attack on the inhibitor. For each, the precursor was lowered into the layer from up to 32 starts, held with its bonds half made, and annealed. The lowest structures were climbed to saddles, or scanned along those bonds. Where the top was low, the precursor was also drawn back out by stages, to look for a higher point on its way in. DFT then converged the best path's top and its products, but didn't follow the path between them. A saddle has a negative curvature in DFT along the reacting bonds, and may have soft unstable motions besides. Where none was reached, the top is a structure that springs held, without the springs' energy, which can lie above or below the true saddle. Where the way in has a top too, the values are for the one whose free energy at 500 K is estimated to be higher, and each rate takes whichever is higher by its own method and temperature. A second learned potential also annealed some of the best structures, and its structure is used where DFT found that clearly lower. A lower pose or path, or another reaction altogether, may exist.", "states": "All of these are r²SCAN+rVV10's, unless a key names another method. An atom's number is its place in the cell, and a bonded neighbour is any atom within about 1.3 times the sum of the covalent radii, which at a saddle can be a mere contact. Energies count from the surface before the step, with any arriving gas far away. The dipole is the whole cell's, and is positive where its positive end is on top. The room above a site is the mean distance to the inhibitors' nearest heavy atom from points 1.5, 3 and 4.5 Å above it, each counted up to 6 Å. Positions are those of the precursor and the atoms that hold it, with the vacuum along +z.", "rates": "Rates are by transition-state theory, from each named method's energies on r²SCAN+rVV10's structures, with a value for each temperature. The spread is the range of the methods' logarithms. rev-vdW-DF2 and optB88-vdW are close kin, so their agreement shows little. Gases are ideal, with their translation, rigid rotation, symmetry number and spin. Estimated vibrations come from a rule of ours, which turns a gas's rigid motions into soft vibrations and is fitted to calculated ones, so their prefactors are only typical ones. On 919 calculated states, most of them outside that fit, it misses the free energy's thermal part by 12% on average (about 13-fold in a rate at 280 °C), and by far more with bulky ligands, so it's shifted to match a like calculated state where there is one. For a bulky precursor that is bonded or reacting on an insulator's layer, that shift instead comes from fits of ours to how tightly its structure is held, made on about 4,000 calculated states. With each face left out in turn, they miss those states' thermal part by 5% on average (about threefold in a rate at 250 °C). They're less sure in the most crowded states, and at a top that is no saddle. On a conductor's layer the same fits are used, and are less sure, since they were made on insulators. They're corrected there by half of their mean miss on the clean face, for that precursor or else for others. Every site is taken to cover 0.2 nm², to match the calculated one, to ignore its neighbours and to trap each molecule that strikes it while it's empty. Desorption follows from that by detailed balance. “At once” marks a constant over kT/h, about 10¹³ s⁻¹, where this theory fails and no spread is given. A reaction's rate is how fast an unreacted site is converted for good, if that were its only reaction. A product can fall back until its by-product leaves, or until a further step uses it up, which is assumed to take a second. Only the time that a site spends unreacted is counted, so a rate can exceed that step's. A reaction with no barrier, whose product lies below the bound molecule, is taken straight from the gas, with no wait as that molecule, so its rate is an upper limit. The rate includes the wait for a molecule, so it can't exceed the collisions, and methods that all reach that limit may still differ on the barrier. Tunnelling, other conformers and a weakly bound molecule's free gliding are left out, so the spread isn't the whole error. These are single steps on an ideal face, and not rates of growth."}, "known_errors": ["This method's transition states missed our check against measurements: r²SCAN+rVV10 put 18 of 19, mostly of small molecules on silicon and metals, lower against the gas than experiments do, and was off by 0.38 eV on average (76% of their mean size, or 3.7 decades in a rate at 250 °C), and rev-vdW-DF2 by 0.30 eV (59%). A second check judged r²SCAN+rVV10's mean errors by pass marks that we fixed beforehand. Its measurements are mostly of small molecules, and its desorptions mostly of weakly bound ones, near 200 K. The 55 free-energy barriers to desorption from metals were 22% off, mostly too high, which passes, but is no better than guessing one value for all (rev-vdW-DF2 was 30% off, mostly too low, and misses). Without Au and Ag r²SCAN+rVV10's error is 32%, which would miss. The 31 on bare oxides and graphite were 18% off, which passes (rev-vdW-DF2 was 29% off, and misses). The 20 prefactors of desorption were 1.5 decades off, mostly too high, which only just passes, but is no better than guessing one value for all. The 16 free-energy barriers to a first reaction on metals were 26% off, mostly too low, which misses (rev-vdW-DF2 was 26% off, mostly too low, and misses). The 14 free-energy barriers to a layer's decomposition on metals were 51% off, mostly too high, which misses, and is no better than guessing one value for all (rev-vdW-DF2 was 50% off, and misses). The worst was four times too high, in a perfect layer that left its fragments no free site, and 3 more layers gave no value. The 10 chances that a precursor reacts at a collision were 4.2 decades off, too high in 8, which misses, and is no better than guessing one value for all (rev-vdW-DF2 was 4.0 decades off, too high in 8, and misses). About half of those references are our estimates from the dose that saturates a face, whereas the calculation is for its best site. The 12 chances that H₂ or CH₄ reacts at a collision with a metal were 1.6 decades off, too high in 12, which passes (rev-vdW-DF2 was 1.0 decades off, too high in 10, and passes). The 43 full layers' densities were 27% off, which misses. On metals the outcome was right for 42 of 43 molecules that react on heating, and 18 of 27 that leave whole, which misses. Another 5 of its slowest cases hadn't ended. No rate was checked for a precursor of Mo, Ru or Hf, on a native oxide, or for any precursor on a layer.", "The layer is one packing in a small periodic cell, on an ideal slab, and a missing molecule repeats in every cell. A real layer has a range of gaps, and boundaries and dirt, and can spread aside to make room. A co-reactant can also change it, as by hydrolysing a silane's remaining ligands. So these numbers don't say whether a real film grows. No barrier in a layer has been checked against a measurement.", "Forty cases on layers were searched again, from another seed and with twice the effort. In r²SCAN+rVV10, 76 bound states moved by 0.06 eV on average (5% of the binding), and three were lower by 0.2 to 0.9 eV. 126 reactions' tops moved by 0.15 eV (13% of their mean distance from the gas's level): 12 were lower by 0.2 to 1.3 eV, and 14 higher by 0.2 to 1.0. So the fastest rate at 250 °C moved over a hundredfold on 17 of 75 faces. Both searches share their potentials and their rules for sites, and can miss the same path.", "Outside the rates, energies are electronic ones, extrapolated to no smearing, with no zero-point, thermal or entropy terms and no spin–orbit coupling. They hold for this slab and coverage, and the slab's size wasn't varied for this case.", "These are calculated steps on ideal slabs, and no forecast of whether or where a film grows, even where the methods agree. A rule that we built on such steps called 22 of 50 published cases of selective deposition rightly (44%), where always saying “no selectivity” gets 25."], "on_the_full_layer": {"the_layer_alone": {"room_above_the_roomiest_site_Å": 3.2, "work_function_eV": 3.72, "dipole_e_Å": 1.22}, "binding": {"value": {"quantity": "adsorption energy of the whole precursor, which is negative where it binds", "eV": {"r²SCAN+rVV10": -2.24, "optB88-vdW": -2.42, "rev-vdW-DF2": -1.96}, "agreement": "The slab's 3 methods with dispersion agree on the sign, and span 0.46 eV, or 21% of r²SCAN+rVV10's value."}, "held_by": "bonding of its Cu to an inhibitor's N, bonding of its O to the face's Ru, bonding of its Cu to the face's Ru and hydrogen bonding of its O to an inhibitor's H", "shortest_distances_Å": {"its Cu to the face's Ru": 2.8, "its O to the face's Ru": 2.23, "its Cu to an inhibitor's N": 1.89}, "height_of_its_Cu_above_the_undisturbed_layer's_highest_heavy_atom_Å": 0.3, "bader_charge_of_the_bound_molecule_e": -0.93}, "reactions": [{"sort": "scission of its Cu–hfac bond", "equation": "Cu(hfac)₂ → Cu(hfac)* + hfac*"}], "not_searched": ["No further reaction was searched, since in the learned potential the precursor reacts freely with the face itself."], "rates": {"celsius": [150, 250, 350], "gas_pressure_Pa": 10, "log10_collisions_with_a_site_per_second": [4.1, 4.0, 4.0], "the_whole_molecule": {"vibrations": "estimated", "entropy_of_adsorption_J_per_mol_K_at_250_C_and_1_bar": -228, "desorption": {"log10_prefactor_per_second_at_250_C": 19.7, "arrhenius_activation_energy_eV_at_250_C": {"r²SCAN+rVV10": 2.24, "rev-vdW-DF2": 1.96, "optB88-vdW": 2.42}, "log10_rate_constant_per_second": {"r²SCAN+rVV10": [-6.9, -1.8, 1.6], "rev-vdW-DF2": [-3.7, 0.8, 3.9], "optB88-vdW": [-9.1, -3.6, 0.2], "spread": [5.4, 4.4, 3.7]}}, "log10_share_of_sites_taken_if_it_did_not_react": {"r²SCAN+rVV10": [0.0, 0.0, 0.0], "rev-vdW-DF2": [0.0, 0.0, -0.2], "optB88-vdW": [0.0, 0.0, 0.0], "spread": [0.0, 0.0, 0.2]}}, "reactions": [{"equation": "Cu(hfac)₂ → Cu(hfac)* + hfac*"}]}}, "on_the_layer_with_one_molecule_missing": {"the_layer_alone": {"room_above_the_roomiest_site_Å": 4.9, "work_function_eV": 4.07, "dipole_e_Å": 0.94}, "binding": {"value": {"quantity": "adsorption energy of the whole precursor, which is negative where it binds", "eV": {"r²SCAN+rVV10": -3.77, "optB88-vdW": -3.46, "rev-vdW-DF2": -3.22}, "agreement": "The slab's 3 methods with dispersion agree on the sign, and span 0.55 eV, or 15% of r²SCAN+rVV10's value."}, "held_by": "bonding of its Cu to an inhibitor's N, bonding of its O to the face's Ru, bonding of its C to the face's Ru, bonding of its Cu to the face's Ru and hydrogen bonding of its F to an inhibitor's H", "shortest_distances_Å": {"its C to the face's Ru": 2.14, "its O to the face's Ru": 2.02, "its Cu to an inhibitor's N": 1.9}, "height_of_its_Cu_above_the_undisturbed_layer's_highest_heavy_atom_Å": 0.4, "bader_charge_of_the_bound_molecule_e": -1.45}, "reactions": [{"sort": "scission of its Cu–hfac bond", "equation": "Cu(hfac)₂ → Cu(hfac)* + hfac*"}, {"sort": "the reaction of a pose as DFT relaxed it", "equation": "Cu(hfac)₂ → its products* (Cu–O parted)", "outcome": "A pose that the learned potential had reached from the gas, with springs keeping the precursor whole, reacted as DFT relaxed it. No barrier before that pose was searched for.", "values": [{"quantity": "reaction energy with all the products on the surface, from the layer and the gas apart", "eV": {"r²SCAN+rVV10": -4.36, "optB88-vdW": -3.99, "rev-vdW-DF2": -3.79}, "agreement": "The slab's 3 methods with dispersion agree on the sign, and span 0.57 eV, or 13% of r²SCAN+rVV10's value."}], "states": [{"state": "the products on the surface", "energy_eV": -4.36, "height_of_its_Cu_above_the_undisturbed_layer's_highest_heavy_atom_Å": -0.1, "bonded_neighbours_Å": {"Cu127": "O147 1.95, O154 1.96, Ru97 2.48, Ru96 2.53, Ru76 2.66"}, "bader_charges_e": {"Cu127": 0.62}, "work_function_eV": 4.63, "dipole_e_Å": 0.43}], "positions_Å": {"the products on the surface": "Ru76 5.41 12.38 12.51; Ru77 2.76 12.44 12.33; Ru80 8.01 12.49 12.32; Ru81 4.04 14.87 12.34; Ru85 6.75 14.87 12.31; Ru96 6.74 10.10 12.28; Ru97 4.04 10.09 12.27; Cu127 5.34 10.47 14.35; F128 8.97 14.49 14.92; C129 7.66 14.71 15.30; F130 7.56 16.03 15.51; F131 7.54 14.10 16.49; C132 6.68 14.18 14.29; O133 6.80 12.82 14.12; C134 5.35 14.78 14.38; C135 4.07 14.12 14.31; C136 3.06 14.58 15.33; F137 3.14 15.90 15.59; F138 1.78 14.35 14.95; F139 3.22 13.94 16.50; O140 3.97 12.75 14.10; H141 5.33 15.76 14.85; F142 8.38 11.46 17.64; C143 7.61 10.40 17.90; F144 7.30 10.42 19.20; F145 8.34 9.30 17.67; C146 6.38 10.40 16.98; O147 6.68 10.49 15.77; C148 5.11 10.27 17.56; C149 3.94 10.19 16.80; C150 2.59 10.02 17.51; F151 2.06 8.83 17.19; F152 1.73 10.97 17.11; F153 2.68 10.08 18.84; O154 3.81 10.21 15.55; H155 5.03 10.22 18.63"}}], "not_searched": ["No further reaction was searched, since in the learned potential the precursor reacts freely with the face itself."], "note_on_the_rates": "The bound precursor hardly leaves at these temperatures, so its metal is taken up however slowly it then reacts.", "rates": {"celsius": [150, 250, 350], "gas_pressure_Pa": 10, "log10_collisions_with_a_site_per_second": [4.1, 4.0, 4.0], "the_whole_molecule": {"vibrations": "estimated", "entropy_of_adsorption_J_per_mol_K_at_250_C_and_1_bar": -240, "desorption": {"log10_prefactor_per_second_at_250_C": 20.3, "arrhenius_activation_energy_eV_at_250_C": {"r²SCAN+rVV10": 3.77, "rev-vdW-DF2": 3.22, "optB88-vdW": 3.45}, "log10_rate_constant_per_second": {"r²SCAN+rVV10": [-24.5, -15.9, -10.1], "rev-vdW-DF2": [-18.0, -10.7, -5.7], "optB88-vdW": [-20.8, -12.9, -7.6], "spread": [6.5, 5.2, 4.4]}}, "log10_share_of_sites_taken_if_it_did_not_react": {"r²SCAN+rVV10": [0.0, 0.0, 0.0], "rev-vdW-DF2": [0.0, 0.0, 0.0], "optB88-vdW": [0.0, 0.0, 0.0], "spread": [0.0, 0.0, 0.0]}}, "reactions": [{"equation": "Cu(hfac)₂ → Cu(hfac)* + hfac*"}, {"equation": "Cu(hfac)₂ → its products* (Cu–O parted)", "note": "No barrier was found on the path to its product, so its rate is an upper limit.", "vibrations": "estimated", "log10_chance_that_a_colliding_molecule_reacts_before_it_leaves": {"r²SCAN+rVV10": [0.0, 0.0, 0.0], "rev-vdW-DF2": [0.0, 0.0, 0.0], "optB88-vdW": [0.0, 0.0, 0.0], "spread": [0.0, 0.0, 0.0]}, "log10_rate_per_site_per_second_if_it_were_the_only_reaction": {"r²SCAN+rVV10": [4.1, 4.0, 4.0], "rev-vdW-DF2": [4.1, 4.0, 4.0], "optB88-vdW": [4.1, 4.0, 4.0], "spread": [0.0, 0.0, 0.0]}}]}}, "run_times": ["annealing of the layer with the learned potential PET-MAD and D3(BJ), 2 runs (126 to 139 atoms): 431 to 497 s each on 16 vCPUs (AMD EPYC).", "search for the precursor's poses on the layer with the learned potential PET-MAD and D3(BJ), 2 runs (155 to 168 atoms): 910 to 1,185 s each on 16 vCPUs (AMD EPYC, Intel Xeon).", "search for the precursor's reaction in the layer with the learned potential PET-MAD and D3(BJ), 2 runs (155 to 168 atoms): 2,044 to 2,930 s each on 16 vCPUs (AMD EPYC, Intel Xeon).", "r²SCAN+rVV10 relaxation of a molecule in the DFT code, with the learned potential PET-MAD choosing the steps (29 atoms): 97 s on 16 vCPUs (AMD EPYC).", "r²SCAN+rVV10 single point of a molecule in the DFT code, with a search for lower electronic states (29 atoms): 57 s on 16 vCPUs (AMD EPYC).", "r²SCAN+rVV10 relaxation, with the learned potential PET-MAD choosing the steps, 10 runs (155 to 168 atoms): 777 to 2,500 s each on 32 vCPUs (AMD EPYC, Intel Xeon).", "anneals by molecular dynamics, and relaxations with a learned potential, and not DFT, 5 runs (155 to 168 atoms): 125 to 192 s each on one shared H100.", "r²SCAN+rVV10 single point, with a search for lower electronic states, 7 runs (155 to 168 atoms): 661 to 1,070 s each on 32 vCPUs (AMD EPYC, Intel Xeon).", "r²SCAN+rVV10 relaxation, with the learned potential PET-MAD choosing the steps, 2 runs (126 to 139 atoms): 124 to 272 s each on 16 vCPUs (Intel Xeon).", "r²SCAN+rVV10 single point, with a search for lower electronic states, 2 runs (126 to 139 atoms): 3,551 to 5,914 s each on 16 vCPUs (Intel Xeon).", "r²SCAN+rVV10 search for a saddle in the DFT code, with the learned potential PET-MAD choosing the steps, 4 runs (155 to 168 atoms): 2,888 to 7,857 s each on 32 vCPUs (AMD EPYC, Intel Xeon).", "rev-vdW-DF2 single point, with a search for lower electronic states, 6 runs (126 to 168 atoms): 895 to 1,468 s each on 16 vCPUs (AMD EPYC, Intel Xeon).", "optB88-vdW single point, with a search for lower electronic states, 7 runs (126 to 168 atoms): 887 to 1,966 s each on 16 vCPUs (AMD EPYC, Intel Xeon).", "rev-vdW-DF2 single point of a molecule in the DFT code, with a search for lower electronic states (29 atoms): 85 s on 16 vCPUs (AMD EPYC).", "optB88-vdW single point of a molecule in the DFT code, with a search for lower electronic states (29 atoms): 84 s on 16 vCPUs (AMD EPYC).", "rev-vdW-DF2 single point, with a search for lower electronic states, 3 runs (155 atoms): 471 to 693 s each on 32 vCPUs (AMD EPYC, Intel Xeon).", "optB88-vdW single point, with a search for lower electronic states, 2 runs (155 atoms): 328 to 480 s each on 32 vCPUs (AMD EPYC).", "a run of the DFT code that needed more memory, 3 runs (155 atoms): 1,061 to 1,662 s each on 16 vCPUs (AMD EPYC, Intel Xeon)."]}